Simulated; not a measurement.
{"formula": "BaZnGa", "space_group": "P-1", "property": "orbital make-up of the electronic states", "method": {"name": "r²SCAN, with Löwdin's projections of the states", "program": "our DFT code", "known_error": "In our tests on 61 crystals, our DFT code and VASP agreed within 0.05 eV on a centre and 1 point on a share nine times in ten, but another choice of orbitals often changes a share by 10 to 60% of itself, and typically moves a centre by 0.1 eV, or by 0.3 for an early metal's d and 0.7 for a metal's p."}, "notes": ["Our DFT code projects the states on free atoms' orbitals, made orthogonal by Löwdin's method, and our own script averages over energy, so counts and shares are approximate.", "A shell's centre is the mean energy of the middle 80% of its filled states, over all its element's atoms, and its marks are the means around their 10% and 90% points. Its count includes its share of the bonds, so a formally empty shell has one too.", "In our tests against measurement (in arXiv:1505.05245 and arXiv:2007.11150), r²SCAN put the d states of Zn and Cd 1.6 to 3.2 eV too high.", "Energies are from the Fermi level, and states are counted down to −17 eV. A shell may have gaps between its marks, so its centre is a mean and needn't be a level. Weight in a distant band can pull a mark far out, and the centre too.", "Densities of states are of both spins, and are converged to about 5%, except beside narrow peaks and in dips. Those at the Fermi level are averaged over about 0.1 eV, so beside a steep edge they take in its tail.", "The rest of the states lies in shells that aren't named, such as most elements' outer s, or in no orbital, as between the atoms. Most metals' empty p shells aren't projected on, so their neighbours' counts and shares take in part of that weight.", "The empty d shell of Ba is projected on for the shares, and not for the counts.", "The d shell of Ba is wide enough to take in part of the neighbours' states, so its weight at the Fermi level can be too high.", "These states are calculated without spin–orbit coupling, which would split Ba 5p."], "structure": {"cell": {"a": 4.57, "b": 6.422, "c": 6.491, "alpha": 102.27, "beta": 102.63, "gamma": 104.15}, "sites": [["Ba", "2i", 0.2492, 0.322, 0.1915], ["Zn", "2i", 0.4659, 0.1028, 0.6984], ["Ga", "2i", 0.019, 0.7929, 0.3755]], "relaxed_in": "r²SCAN", "starting_structure": "a calculated one from the Alexandria database"}, "values": {"filled_shells": {"Ba 5p": {"electrons_per_atom": 6.0, "centre_eV": -14.02, "lower_mark_eV": -14.3, "upper_mark_eV": -13.8}, "Zn 3d": {"electrons_per_atom": 10.0, "centre_eV": -7.25, "lower_mark_eV": -7.6, "upper_mark_eV": -7.0}, "Ga 4s": {"electrons_per_atom": 1.6, "centre_eV": -5.86, "lower_mark_eV": -8.5, "upper_mark_eV": -2.1}, "Ga 4p": {"electrons_per_atom": 3.2, "centre_eV": -1.8, "lower_mark_eV": -6.3, "upper_mark_eV": -0.3}}, "states_at_the_fermi_level_per_eV_per_atom": 0.38, "mean_states_per_eV_per_atom_in_ranges_from_the_fermi_level": {"−1.5 to 0 eV": 0.62, "−0.3 to 0 eV": 0.52, "0 to 0.3 eV": 0.32, "0 to 1.5 eV": 0.44}, "shares_at_the_fermi_level_percent": {"Ba 5d": 41, "Ga 4p": 39, "Ga 4s": 2, "Zn 3d": 1, "the rest": 17}, "states_at_the_fermi_level_per_eV_per_atom_of_its_element": {"Ba 5d": 0.46, "Zn 3d": 0.008, "Ga 4s": 0.024, "Ga 4p": 0.44}}, "ground_state": {"method": "r²SCAN", "program": "our DFT code", "energy_above_hull_meV_per_atom": 28, "magnetic_order": "none"}, "notes_on_the_results": {"notes": ["Within 1.5 eV of the Fermi level the density of states, per eV and atom and averaged over about 0.1 eV, is highest (0.83) at −0.75 eV. It stays above half of that from −1.53 to −0.08 eV, which reaches beyond those 1.5 eV. Within 1.5 eV of the Fermi level it is lowest (0.30) at +0.25 eV."]}, "run_times": {"this_property": ["Our DFT code, r²SCAN single point with density of states, 2 runs (6 atoms, 324 k-points, 1,936-point k-mesh for the density of states): 41 to 73 s each on 16 vCPUs (Intel Xeon).", "Of these, the runs added for the analysis of the shells (methods run: r²SCAN) used 11 vCPU-minutes.", "Of these, the runs added for the analysis of the Fermi level (methods run: r²SCAN) used 19 vCPU-minutes.", "A calculation may also rest on runs that weren't added for it."]}}